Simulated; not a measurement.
{"formula": "CeHf7O16", "space_group": "P-1", "property": "dielectric response", "method": {"name": "r²SCAN perturbation theory, at 0 K", "program": "dft", "known_error": "In our tests against measurements, in r²SCAN, electronic permittivities under 5, in transition metals' compounds, were typically 10% off (4 crystals), and static ones under 20 were 4% off (85, mostly measured at room temperature)."}, "notes": ["The indices and the reflectance, at normal incidence, hold well below the gap and above the vibrations, and the polarisability is by Clausius and Mossotti's relation. A single permittivity is a mean over directions, and the single index and the reflectance follow from the mean electronic permittivity. The principal indices are listed lowest first, and the birefringence is their spread.", "Tensors have x along a and y in the plane of a and b, and a Born tensor is that of the atom at its site's listed position, with a row for each direction of the field. An element's sites are numbered in the structure's order.", "The listed frequencies are harmonic, at Γ and transverse, with each degenerate set given once. Stability away from Γ wasn't calculated.", "The values leave out spin–orbit coupling.", "The remaining notes are on the crystal's structure and ground state.", "The gap in r²SCAN is typically 20 to 30% too narrow, by our tests."], "values": {"static_permittivity": 19.7, "electronic_permittivity": 4.81, "ionic_permittivity": 14.9, "refractive_index": 2.19, "principal_refractive_indices": [2.144, 2.208, 2.225], "birefringence": 0.082, "reflectance_below_the_gap": 0.14, "electronic_polarisability_Å3_per_formula_unit": 38.2, "static_permittivity_tensor": [[20.1, -0.2, -1.7], [-0.2, 20.6, 1.8], [-1.7, 1.8, 18.5]], "electronic_permittivity_tensor": [[4.87, 0, -0.09], [0, 4.88, 0.12], [-0.09, 0.12, 4.67]], "born_charges_e": [{"site": "Ce", "mean": 5.44, "tensor": [[5.53, -0.09, 0.04], [-0.04, 5.44, 0.3], [0.09, 0.44, 5.35]]}, {"site": "Hf1", "mean": 5.19, "tensor": [[5.34, -0.13, -0.05], [-0.14, 5.25, 0.37], [0.02, 0.46, 4.99]]}, {"site": "Hf2", "mean": 5.15, "tensor": [[5.17, 0.01, -0.4], [0.1, 5.44, -0.12], [-0.62, -0.27, 4.85]]}, {"site": "Hf3", "mean": 5.21, "tensor": [[5.05, 0.05, -0.32], [0.03, 5.56, -0.11], [-0.57, -0.04, 5.03]]}, {"site": "Hf4", "mean": 5.2, "tensor": [[5.3, -0.01, -0.4], [0.12, 5.4, 0.19], [-0.39, -0.1, 4.9]]}, {"site": "Hf5", "mean": 5.33, "tensor": [[5.69, 0.33, -0.34], [0.22, 5.16, -0.04], [-0.37, -0.34, 5.12]]}, {"site": "Hf6", "mean": 5.2, "tensor": [[5.31, 0.09, -0.01], [0, 5.18, 0.47], [0.12, 0.57, 5.11]]}, {"site": "Hf7", "mean": 5.18, "tensor": [[5.46, -0.11, -0.08], [-0.13, 5.29, 0.41], [0.1, 0.63, 4.79]]}, {"site": "O1", "mean": -2.62, "tensor": [[-2.47, 0.14, -0.5], [0.25, -2.95, -1.4], [-0.41, -1.19, -2.43]]}, {"site": "O2", "mean": -2.66, "tensor": [[-2.47, -0.05, -0.61], [0.09, -2.92, -1.35], [-0.57, -1.34, -2.59]]}, {"site": "O3", "mean": -2.54, "tensor": [[-2.89, -0.18, -0.08], [-0.11, -2.29, 0.04], [-0.15, -0.07, -2.43]]}, {"site": "O4", "mean": -2.59, "tensor": [[-2.94, -0.24, -0.15], [-0.25, -2.33, 0.01], [-0.03, 0.05, -2.5]]}, {"site": "O5", "mean": -2.67, "tensor": [[-2.2, 0.06, -0.02], [0.07, -3.26, 0.04], [0.03, 0.15, -2.54]]}, {"site": "O6", "mean": -2.61, "tensor": [[-2.33, 0, 0], [0.02, -2.99, 0.11], [-0.11, 0.22, -2.5]]}, {"site": "O7", "mean": -2.63, "tensor": [[-2.87, 0.12, 1.07], [0, -2.47, 0.93], [1.05, 0.73, -2.53]]}, {"site": "O8", "mean": -2.58, "tensor": [[-2.87, 0.18, 1.06], [-0.03, -2.48, 0.96], [1.01, 0.87, -2.4]]}, {"site": "O9", "mean": -2.61, "tensor": [[-2.86, 0.09, 1.1], [-0.02, -2.48, 0.88], [1.07, 0.8, -2.49]]}, {"site": "O10", "mean": -2.71, "tensor": [[-3.11, 0.16, 1.17], [0.01, -2.42, 0.97], [1.22, 0.9, -2.59]]}, {"site": "O11", "mean": -2.59, "tensor": [[-2.29, -0.04, 0], [0.01, -2.99, 0.13], [-0.05, 0.22, -2.49]]}, {"site": "O12", "mean": -2.6, "tensor": [[-2.2, 0.09, -0.05], [-0.02, -3.11, 0.02], [-0.05, 0.14, -2.47]]}, {"site": "O13", "mean": -2.65, "tensor": [[-3.31, -0.25, -0.11], [-0.27, -2.12, -0.03], [-0.2, -0.08, -2.51]]}, {"site": "O14", "mean": -2.58, "tensor": [[-2.99, -0.25, -0.13], [-0.26, -2.16, -0.14], [-0.22, -0.16, -2.59]]}, {"site": "O15", "mean": -2.63, "tensor": [[-2.52, 0.06, -0.59], [0.23, -2.91, -1.29], [-0.43, -1.27, -2.47]]}, {"site": "O16", "mean": -2.65, "tensor": [[-2.51, -0.03, -0.63], [0.13, -2.83, -1.35], [-0.54, -1.3, -2.6]]}], "infrared_active_frequencies_cm-1": [86, 95, 103, 109, 118, 121, 123, 125, 138, 159, 161, 169, 173, 178, 181, 191, 200, 201, 204, 208, 212, 219, 229, 239, 245, 247, 255, 277, 290, 292, 305, 311, 317, 324, 346, 352, 360, 372, 380, 384, 394, 406, 424, 428, 441, 451, 459, 466, 473, 475, 483, 498, 503, 515, 533, 536, 549, 549, 560, 578, 586, 637, 643, 705, 709, 724, 732, 740, 767], "permittivity_that_each_adds": [0.03, 0.01, 0.09, 0.0, 0.06, 0.05, 0.01, 0.07, 0.02, 0.16, 0.03, 0.32, 0.01, 0.16, 0.13, 0.09, 0.01, 0.3, 0.25, 0.07, 0.38, 0.4, 0.12, 0.5, 0.25, 0.1, 0.71, 0.08, 0.33, 1.24, 3.27, 0.01, 0.77, 0.63, 0.49, 0.12, 0.89, 0.41, 0.25, 0.07, 0.74, 0.13, 0.02, 0.02, 0.02, 0.08, 0.02, 0.01, 0.04, 0.15, 0.18, 0.08, 0.17, 0.03, 0.02, 0.06, 0.01, 0.0, 0.03, 0.06, 0.03, 0.0, 0.0, 0.01, 0.08, 0.02, 0.0, 0.01, 0.0], "other_optical_frequencies_cm-1": [74, 81, 93, 100, 103, 105, 114, 118, 122, 126, 128, 131, 141, 143, 158, 161, 164, 183, 187, 192, 195, 200, 210, 217, 230, 243, 252, 263, 267, 280, 297, 301, 307, 317, 326, 342, 345, 353, 362, 371, 385, 399, 406, 418, 423, 439, 446, 454, 463, 476, 479, 484, 501, 510, 511, 526, 534, 540, 543, 549, 553, 570, 596, 611, 635, 646, 677, 686, 704, 720, 755, 763], "highest_polar_longitudinal_frequency_cm-1": 780}, "structure": {"cell": {"a": 8.584, "b": 8.612, "c": 9.554, "alpha": 110.58, "beta": 107.66, "gamma": 105.43}, "sites": [["Ce", "2i", 0.1283, 0.1184, 0.2786], ["Hf", "2i", 0.1264, 0.6138, 0.7828], ["Hf", "2i", 0.1665, 0.9082, 0.5343], ["Hf", "2i", 0.1692, 0.4147, 0.0368], ["Hf", "2i", 0.3324, 0.5979, 0.4696], ["Hf", "2i", 0.3392, 0.0962, 0.9654], ["Hf", "2i", 0.3753, 0.3843, 0.7178], ["Hf", "2i", 0.3787, 0.8784, 0.215], ["O", "2i", 0.086, 0.6326, 0.3987], ["O", "2i", 0.0994, 0.1407, 0.9066], ["O", "2i", 0.1112, 0.6467, 0.0144], ["O", "2i", 0.1116, 0.1478, 0.5237], ["O", "2i", 0.1328, 0.3654, 0.2395], ["O", "2i", 0.1457, 0.8486, 0.7405], ["O", "2i", 0.2375, 0.4476, 0.8582], ["O", "2i", 0.2383, 0.9346, 0.356], ["O", "2i", 0.2625, 0.5519, 0.6414], ["O", "2i", 0.275, 0.0464, 0.137], ["O", "2i", 0.3675, 0.1541, 0.7632], ["O", "2i", 0.3691, 0.6546, 0.2631], ["O", "2i", 0.3919, 0.8456, 0.9838], ["O", "2i", 0.3981, 0.3623, 0.4954], ["O", "2i", 0.4131, 0.8728, 0.6079], ["O", "2i", 0.4131, 0.3733, 0.1085]], "relaxed_in": "r²SCAN", "starting_structure": "an ordered model of a disordered alloy, made by putting other elements into a structure from the Materials Project or the Crystallography Open Database and relaxing it with the learned potential PET-OMat"}, "ground_state": {"method": "r²SCAN", "program": "dft", "energy_above_hull_meV_per_atom": 33, "magnetic_order": "none"}, "notes_on_the_results": {"notes": ["Of the 14.9 that the ions add to the mean permittivity, 3.27 comes from the vibration at 305 cm⁻¹ (kinetic energy 90% O) and 1.24 from that at 292 cm⁻¹ (92% O). The lowest vibration that adds 0.1 or more is at 159 cm⁻¹ (48% O and 48% Hf), and adds 0.16. The polar vibrations' mean frequency, weighted by what each adds and taken over inverse squares, is 267 cm⁻¹.", "The lowest optical vibration's kinetic energy is 75% O and 16% Hf, and the highest one's 98% O.", "The structure's symmetry forbids piezoelectricity."]}, "run_times": {"this_property": ["r²SCAN DFPT Γ-point phonons, permittivity and Born charges with their ground state (48 atoms, 36 k-points, 4×4×4 k-mesh for the field's response in a reduced basis): 3.5 h on 32 vCPUs (AMD EPYC)."]}}